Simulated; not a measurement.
{"formula": "CaTi4S8", "space_group": "R-3m", "property": "Bader charges", "method": {"name": "r²SCAN, with Bader's analysis of the density", "program": "our DFT code", "known_error": "In our tests on over 100 crystals, our DFT code's and VASP's mean charges of an element differed by 0.01 e in the median, and by about 0.3 e at most, in perchlorates, where our DFT code's match a calculation with all the electrons."}, "notes": ["Sites are numbered by element in the order of the structure's list, and are given only where an element's atoms differ by 0.05 e or more.", "A Bader charge is not an oxidation state: in a salt it's usually smaller, and in an alloy it also counts how the atoms share the space.", "Our own script averages the atoms' charges, and gives any maximum of the density on a bond between two like atoms of a non-metal or metalloid to those atoms.", "Electrons between the atoms, as in an electride, count as an atom's unless the density has a maximum there."], "caution": "The crystal's structure or ground state is in some doubt; see the notes after the results.", "values": {"mean_charges_e": {"Ca": 1.55, "Ti": 1.81, "S": -1.1}, "charges_of_unlike_sites_e": {"S1": -1.01, "S2": -1.13}, "mean_basin_volumes_Å3": {"Ca": 13.7, "Ti": 9.0, "S": 28.0}}, "structure": {"cell": {"a": 6.878, "c": 20.168}, "sites": [["Ca", "3a", 0, 0, 0], ["Ti", "3b", 0, 0, 0.5], ["Ti", "9d", 0.5, 0, 0.5], ["S", "6c", 0, 0, 0.2361], ["S", "18h", 0.165, 0.835, 0.5711]], "relaxed_in": "r²SCAN", "starting_structure": "a calculated one from the Materials Project"}, "ground_state": {"method": "r²SCAN", "program": "our DFT code", "energy_above_hull_meV_per_atom": 0, "magnetic_order": "ferromagnetic", "kind_of_order_is_decided_in_this_method": false}, "notes_on_the_results": {"notes": ["The remaining notes are on the crystal's structure and ground state.", "The magnetic order is undecided, since the lowest states are too close to rank with confidence. DFT often gives a metal weak moments that the real one lacks, so this one's may not be real."]}, "run_times": {"this_property": ["Our DFT code, r²SCAN single point with Bader charges (13 atoms, 7×7×7 k-mesh, spin-polarised): 30 s on 16 vCPUs (AMD EPYC)."]}}